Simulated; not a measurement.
{"material": "amorphous Hf₄₁Ta₃₇Ge₂₂ oxide", "nominal_atomic_percent": {"Ge": 6.91, "Hf": 12.87, "O": 68.6, "Ta": 11.62}, "how_its_cells_were_made": "The learned potential PET-MAD-S 1.6 cooled 6 melts of about 102 atoms (starting temperature 4200 to 4500 K) at 93 to 99 K/ps, with its pressure corrected to DFT's, to 45% of their starting temperature, and then to 300 K in a few ps. VASP, in r²SCAN+rVV10 without spin, then relaxed each glass's atoms and volume at 0 K. Springs kept the hot anions from pairing. So fast a quench leaves more disorder than a real glass has, and the composition may really crystallise or unmix.", "cell": "Number 3 of 6. One cell's values scatter about the glass's.", "atoms_in_the_cell": {"Ge": 7, "Hf": 13, "O": 70, "Ta": 12}, "structure": {"method": "A learned potential's quench, last relaxed in r²SCAN+rVV10 by our DFT code.", "cubic_cell_side_angstrom": 11.106, "positions_angstrom": {"Ge": [[8.82, 2.3, 8.56], [3.02, 1.56, 7.53], [10.44, 1.27, 1.57], [7.53, 0.36, 0.5], [5.43, 10.05, 5.41], [3.92, 5.57, 8.12], [1.43, 7.54, 8.86]], "Hf": [[0.55, 3.03, 6.63], [7.91, 5.52, 6.18], [2.74, 1.6, 1.17], [10.33, 5.03, 8.89], [5.35, 2.4, 9.52], [3.24, 0.72, 4.23], [6.62, 6.15, 9.62], [2.72, 8.43, 3.55], [6.54, 2.05, 6.25], [2.47, 4.24, 10.45], [7.77, 3.53, 0.31], [6.41, 9.79, 8.88], [1.97, 3.99, 3.48]], "O": [[0.97, 8.28, 2.18], [3.45, 2.33, 10.55], [0.78, 1.69, 0.72], [5.15, 6.24, 0.01], [3.14, 10.86, 0.48], [0.33, 3.44, 4.64], [2.49, 1.57, 5.84], [3.65, 5.0, 6.53], [7.11, 1.86, 8.37], [5.41, 9.75, 7.07], [0.49, 5.06, 7.31], [9.89, 6.69, 6.23], [1.81, 7.63, 7.15], [5.19, 0.72, 5.23], [1.98, 8.89, 9.76], [2.51, 6.08, 9.1], [10.82, 7.09, 8.91], [11.09, 1.19, 6.78], [7.95, 5.72, 0.02], [6.54, 4.06, 9.85], [0.52, 4.46, 2.18], [2.28, 6.06, 0.46], [10.35, 9.22, 7.18], [10.44, 10.76, 4.98], [9.14, 3.45, 9.87], [4.41, 1.53, 2.6], [7.37, 7.03, 2.75], [7.26, 10.63, 2.0], [3.93, 9.86, 4.46], [1.98, 2.85, 8.08], [6.55, 1.77, 0.05], [4.11, 4.21, 9.2], [1.59, 5.49, 4.97], [4.01, 8.05, 1.98], [8.2, 0.96, 6.12], [7.65, 7.58, 6.41], [2.44, 6.2, 2.9], [7.65, 10.41, 10.3], [10.2, 6.26, 2.94], [10.51, 10.73, 2.08], [2.72, 0.06, 8.35], [0.59, 4.29, 10.1], [9.33, 8.81, 3.69], [4.72, 2.08, 7.55], [5.09, 0.25, 9.52], [8.81, 4.39, 1.86], [9.55, 0.74, 8.67], [8.88, 4.55, 4.73], [8.65, 8.39, 1.14], [6.13, 5.87, 5.26], [10.53, 6.5, 0.4], [4.94, 5.42, 2.93], [6.44, 2.85, 4.25], [6.98, 3.89, 6.75], [8.44, 5.87, 8.26], [6.62, 9.35, 4.36], [3.11, 3.82, 1.5], [2.02, 1.97, 3.14], [9.79, 3.41, 7.5], [6.18, 3.78, 1.51], [3.82, 3.78, 4.32], [3.76, 7.42, 4.94], [8.93, 1.52, 0.64], [9.92, 2.22, 2.94], [5.35, 6.49, 8.12], [4.77, 8.87, 9.75], [8.08, 9.85, 7.63], [0.88, 8.2, 4.68], [1.83, 10.4, 3.51], [7.48, 7.98, 9.22]], "Ta": [[11.05, 9.76, 3.64], [9.67, 11.02, 6.88], [0.72, 6.47, 1.73], [3.48, 10.2, 9.87], [4.01, 6.29, 1.46], [8.8, 6.57, 1.48], [8.85, 8.01, 7.7], [5.23, 3.26, 2.96], [0.65, 6.71, 5.99], [7.71, 8.92, 2.86], [4.39, 5.71, 4.91], [9.98, 4.06, 3.35]]}}, "density": {"method": "The volume that VASP's r²SCAN+rVV10 gave after the learned potential's quench.", "known_error": "It was 4% from the measured density (root mean square) in 45 oxide glasses and dense films.", "g_per_cm3": 7.42}, "thermal_conductivity": {"method": "Calculated by the harmonic theory of Allen and Feldman, in r²SCAN+rVV10 without spin, by our plane-wave PAW DFT code. That relaxed the cell's atoms again at its volume, to 0.003 eV/Å, and found its force constants by perturbation theory, at 500 eV and Γ. They were interpolated to 4×4×4 wavevectors, with the long-ranged forces of the Born charges. A mode's diffusivity sums its couplings to the others by the heat flux, and we gave that sum's delta function a Gaussian's standard deviation of 1.1 meV, which is four spacings of the lower half of the modes. The modes have Bose–Einstein statistics, and the structure is frozen at every temperature. Anharmonicity, the long free paths of sound waves, any electrons' heat and a film's interfaces are left out.", "known_error": "It usually reads low, and it failed its check on films. For about 55 bulk oxide glasses at room temperature, it gave a median 0.8 of the measured value, and 0.65 to 1.1 for eight in ten. About a quarter of those were measured as diffusivities, which we multiplied by our own heat capacities. For 19 oxide and nitride films the median was 0.8 too, but that range was 0.5 to 1.6, and it predicted the changes between one laboratory's films no better than assuming none. In–Zn and In–Ga–Zn oxides read 0.45 to 0.75, and no oxide of Hf or Zr could be checked. Other temperatures are nearly unchecked, and the cold values can be much lower still, as Si₃N₄'s was at 100 K.", "at_300_k_w_per_m_k": 0.65, "along_x_y_and_z_at_300_k_w_per_m_k": [0.669, 0.648, 0.633], "by_temperature_w_per_m_k": {"100 K": 0.34, "150 K": 0.453, "200 K": 0.537, "250 K": 0.602, "300 K": 0.65, "400 K": 0.714, "500 K": 0.752, "600 K": 0.776}}, "dielectric_response": {"method": "Perturbation theory in r²SCAN+rVV10 by our DFT code, on a shifted 2×2×2 mesh, with the ions' part from the harmonic modes at Γ. One soft mode can dominate that part in a cell.", "known_error": "These weren't themselves checked against measurements. In 356 oxide cells both constants were a median 2% above those of a method in VASP, whose static constant erred by about 25% against measured oxides. That one was 1.6 to 1.8 times too high for five of nine films with much La or Zr, and only 0.4 to 0.6 of the four highest measured constants, those of Nb₂O₅, SrTa₂O₆, LaLuO₃ and a bismuth borate.", "electronic_dielectric_constant": 3.92, "static_dielectric_constant": 13.5, "mean_born_charges_e": {"Ge": 3.72, "Hf": 5.13, "O": -2.26, "Ta": 5.47}}, "run_times": ["r²SCAN+rVV10 relaxation, perturbation theory with a field and Allen–Feldman sums in our DFT code (102 atoms): 867 s on 16 vCPUs (AMD EPYC)."]}